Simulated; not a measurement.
{"formula": "C16H8Cl2N6NiO4", "space_group": "P-1", "property": "band gap and magnetic moments under pressure", "method": {"name": "r²SCAN+rVV10, from cells of slightly less and more volume with the shape and atoms relaxed, at 0 K", "program": "dft", "known_error": "In our tests of r²SCAN on nine mostly stiff crystals without moments, the gap's dE/d ln V was on average 1.0 eV from the measured one and its dE/dP 7 meV per GPa, though a soft crystal's error per GPa can be many times that, and those tests say nothing of a magnet's slopes."}, "notes": ["Its molecules, chains or layers are only weakly bound to one another, so the modulus, and any slope per GPa, is rough.", "The remaining notes are on the crystal's structure and ground state.", "Without a U, the gap in r²SCAN+rVV10 of a compound with moments on an open d shell can be several times too narrow.", "r²SCAN+rVV10 can choose the wrong magnetic order, or give one to a crystal that really has none."], "caution": "The crystal's structure or ground state is in some doubt; see the notes after the results.", "values": {"gap_slope_with_pressure_meV_per_GPa": -122, "gap_slope_with_log_volume_eV": 2.68, "least_direct_gap_slope_with_log_volume_eV": 2.45, "log_moment_slope_with_log_volume": -0.01, "hydrostatic_bulk_modulus_GPa": 22.0}, "structure": {"cell": {"a": 3.531, "b": 6.153, "c": 17.35, "alpha": 90.42, "beta": 98.35, "gamma": 91.9}, "sites": [["Ni", "1a", 0, 0, 0], ["C", "2i", -0.016, 0.0361, 0.8266], ["C", "2i", 0.0622, 0.9474, 0.5765], ["C", "2i", 0.0952, 0.9365, 0.6625], ["C", "2i", 0.093, 0.8543, 0.4471], ["C", "2i", 0.0944, 0.8213, 0.236], ["C", "2i", 0.1607, 0.7937, 0.5246], ["C", "2i", 0.1775, 0.7363, 0.3771], ["C", "2i", 0.212, 0.6306, 0.2045], ["O", "2i", 0.2288, 0.7955, 0.705], ["O", "2i", 0.331, 0.5642, 0.3737], ["N", "2i", 0.0586, 0.8688, 0.3134], ["N", "2i", 0.0784, 0.8669, 0.1082], ["N", "2i", 0.1968, 0.6673, 0.1278], ["H", "2i", 0.0871, 0.874, 0.8277], ["H", "2i", 0.2857, 0.6414, 0.5441], ["H", "2i", 0.2742, 0.5659, 0.0865], ["H", "2i", 0.3054, 0.4796, 0.2307], ["Cl", "2i", 0.5423, 0.2475, 0.0401]], "relaxed_in": "r²SCAN+rVV10", "starting_structure": "a measured one from the Crystallography Open Database"}, "ground_state": {"method": "r²SCAN+rVV10", "program": "dft", "energy_above_hull_meV_per_atom": 230, "band_gap_eV": 0.9, "magnetic_order": "ferromagnetic", "kind_of_order_is_decided_in_this_method": false}, "notes_on_the_results": {"notes": ["With 2% less and more volume (steps of 0.02 in ln V), and the shape and atoms relaxed, in the same magnetic order, the pressure changes by +0.48 and −0.40 GPa, which is a bulk modulus of 22.0 GPa. Each 1% of volume changes a by 0.36%, b by 0.55% and c by 0.05%, and the angles too.", "The r²SCAN+rVV10 gap changes by −57 meV when squeezed and by +50 meV when stretched, so dE/d ln V is 2.68 eV and dE/dP is −122.0 meV per GPa.", "The least direct gap changes by −53 meV when squeezed and by +45 meV when stretched, so its dE/d ln V is 2.45 eV and its dE/dP is −111.5 meV per GPa.", "The integral of the spin density's size, which is 0.06 μB per atom, changes by +0.01% when squeezed and by −0.01% when stretched, so d ln m/d ln V is −0.01. The net moment doesn't change.", "The remaining notes are on the crystal's structure and ground state.", "The crystal's relaxation moved far from the starting structure.", "Its volume ends 6% smaller than in the measured structure from which it began. The calculation leaves out thermal and zero-point expansion.", "The magnetic order is undecided, since the lowest states are too close to rank with confidence."]}, "run_times": {"this_property": ["r²SCAN+rVV10 relaxation in a fixed cell, 11 runs (37 atoms, 108 k-points, spin-polarised): from 33 s (1 step) to 2.2 min (9 steps) on 16 vCPUs (AMD EPYC), summing to 16 min.", "r²SCAN+rVV10 single point with band energies, 3 runs (37 atoms, 108 k-points, spin-polarised): from 31 s (bands at 48 k-points) to 38 s (bands at 47 k-points) on 16 vCPUs (AMD EPYC), summing to 1.8 min.", "Together these used 4.8 vCPU-hours."]}}